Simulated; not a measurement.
{"formula": "Y2RuIrGe2", "space_group": "Pmc2_1", "property": "electric field gradients and quadrupole couplings", "method": {"name": "r²SCAN", "program": "dft", "known_error": "These runs use's own PAW data, which differ from the ground state's."}, "notes": ["The gradients are for atoms at rest. Vzz is the tensor's principal value of largest size. A coupling is the size of eQVzz/h, for the isotope's tabulated quadrupole moment Q (Stone, IAEA, INDC(NDS)-0833, 2021). A site's number counts its element's sites in the structure's order.", "Spin–orbit coupling is left out, which can move the gradients at and beside Ir. In our tests it moved some heavy elements' by next to nothing, and Bi's in Bi₂Se₃ by over half."], "caution": "Some of these results are doubtful; see the notes after them.", "values": {"sites": {"Y1": {"Vzz_1e21_V_per_m2": 2.68, "asymmetry": 0.96}, "Y2": {"Vzz_1e21_V_per_m2": -3.87, "asymmetry": 0.8}, "Ru": {"Vzz_1e21_V_per_m2": 6.39, "asymmetry": 0.59, "isotope": "101Ru", "quadrupole_coupling_size_MHz": 71.1, "highest_NQR_line_MHz": 20.1}, "Ir": {"Vzz_1e21_V_per_m2": 8.34, "asymmetry": 0.33, "Vzz_axis": "along c (towards a neighbouring Ge)", "isotope": "191Ir", "quadrupole_coupling_size_MHz": 165, "highest_NQR_line_MHz": 83.8}, "Ge1": {"Vzz_1e21_V_per_m2": 6.01, "asymmetry": 0.38, "isotope": "73Ge", "quadrupole_coupling_size_MHz": 28.5, "highest_NQR_line_MHz": 4.69}, "Ge2": {"Vzz_1e21_V_per_m2": 6.01, "asymmetry": 0.67, "isotope": "73Ge", "quadrupole_coupling_size_MHz": 28.5, "highest_NQR_line_MHz": 4.57}}}, "structure": {"cell": {"a": 4.352, "b": 7.381, "c": 6.97}, "sites": [["Y", "2a", 0, 0.059, 0], ["Y", "2b", 0.5, 0.4415, 0.0129], ["Ru", "2a", 0, 0.312, 0.66], ["Ir", "2b", 0.5, 0.186, 0.3481], ["Ge", "2a", 0, 0.3622, 0.3035], ["Ge", "2b", 0.5, 0.1452, 0.7105]], "relaxed_in": "r²SCAN", "starting_structure": "a guess, made by putting other elements into another crystal's structure, and relaxing or resizing it with learned potentials"}, "ground_state": {"method": "r²SCAN", "program": "dft", "energy_above_hull_meV_per_atom": 15, "magnetic_order": "none"}, "notes_on_the_results": {"notes": ["By Löwdin's projections in the DFT code, Ir's d orbitals hold 8.08 electrons, and dxy + dx²−y² − (dxz + dyz)/2 − dz² is +0.10, with z along the axis of Vzz. These counts move charge from anions to cations, so they compare only between sites with like neighbours, and to about 0.03 electron. A positive imbalance makes Vzz more positive, but uneven p orbitals, which aren't counted, often outweigh it.", "The gradient at Ir is less sure than the known error says.", "At Y1, Y2, Ru, Ge1 and Ge2, a coarser mesh of k-points may change the gradient by up to a quarter, or by 0.04 × 10²¹ V/m² where it is small.", "Where the asymmetry is near 1, Vzz's sign and axis say little."]}, "run_times": {"this_property": ["r²SCAN single point with electric field gradients (12 atoms, 840 k-points): 93 s on 4 vCPUs (Intel Xeon).", "r²SCAN single point with electric field gradients on a coarser k-mesh as a check (12 atoms, 400 k-points): 40 s on 4 vCPUs (Intel Xeon).", "r²SCAN single point (12 atoms, 400 k-points): 25 s on 16 vCPUs (AMD EPYC).", "Together these used 16 vCPU-minutes."]}}